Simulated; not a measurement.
{"formula": "FeCuZn2", "space_group": "P4/mmm", "property": "magnetic moments under pressure", "method": {"name": "r²SCAN, from cells of slightly less and more volume with the shape and atoms relaxed, at 0 K", "program": "dft", "known_error": "In our tests of r²SCAN on three strongly magnetic metals, the net moment's fall with pressure was within 12% of the measured one in two of them, but three times too small in YFe₂, and in 29 crystals whose d ln m/d ln V was 1 or more, another meta-GGA found no magnetic order in half, and typically differed by a factor of two in the rest."}, "notes": ["The remaining notes are on the crystal's structure and ground state.", "r²SCAN puts the magnetic metals Cr, Fe and Co too low in energy beside many of their compounds, so one that has been made can seem unstable, most of all where that element is among its competing phases.", "r²SCAN can give a metal moments that are too large, or that the real one lacks, and can choose the wrong order."], "values": {"log_moment_slope_with_log_volume": 0.7, "hydrostatic_bulk_modulus_GPa": 133}, "structure": {"cell": {"a": 2.599, "c": 7.411}, "sites": [["Fe", "1a", 0, 0, 0], ["Cu", "1b", 0, 0, 0.5], ["Zn", "2h", 0.5, 0.5, 0.2537]], "relaxed_in": "r²SCAN", "starting_structure": "a calculated one from the Alexandria database"}, "ground_state": {"method": "r²SCAN", "program": "dft", "energy_above_hull_meV_per_atom": 38, "magnetic_order": "antiferromagnetic"}, "notes_on_the_results": {"notes": ["With 2% less and more volume (steps of 0.02 in ln V), and the shape and atoms relaxed, in the same magnetic order, the pressure changes by +2.78 and −2.53 GPa, which is a bulk modulus of 133 GPa. Each 1% of volume changes a by 0.34% and c by 0.32%.", "The integral of the spin density's size, which is 0.77 μB per atom, changes by −1.43% when squeezed and by +1.37% when stretched, so d ln m/d ln V is 0.70."]}, "run_times": {"this_property": ["r²SCAN relaxation in a fixed cell, 7 runs (8 atoms, 900 k-points, spin-polarised): from 13 s (1 step) to 48 s (3 steps) on 16 vCPUs, summing to 2.6 min."]}}